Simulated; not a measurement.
{"formula": "SrGeV2O8", "space_group": "C2/m", "property": "orbital make-up of the electronic states", "method": {"name": "r²SCAN, with Löwdin's projections of the states", "program": "our DFT code", "known_error": "In our tests on 61 crystals, our DFT code and VASP agreed within 0.05 eV on a centre and 1 point on a share nine times in ten, but another choice of orbitals often changes a share by 10 to 60% of itself, and typically moves a centre by 0.1 eV, or by 0.3 for an early metal's d and 0.7 for a metal's p."}, "notes": ["Our DFT code projects the states on free atoms' orbitals, made orthogonal by Löwdin's method, and our own script averages over energy, so counts and shares are approximate.", "A shell's centre is the mean energy of the middle 80% of its filled states, over all its element's atoms, and its marks are the means around their 10% and 90% points. Its count includes its share of the bonds, so a formally empty shell has one too.", "What a shell has below the lowest energy that is counted, as in the 2s bands of N, O and F, is left out, so its count can be short.", "Energies are from the valence-band top, and states are counted down to −12 eV, or −17 for Ge 4s. A shell may have gaps between its marks, so its centre is a mean and needn't be a level. Weight in a distant band can pull a mark far out, and the centre too.", "The shares of the highest filled and the lowest empty state are means over any states that are degenerate with them. Those within 0.3 eV can differ, since a flatter band nearby can outweigh that state.", "The rest of the states lies in shells that aren't named, such as most elements' outer s, or in no orbital, as between the atoms. Most metals' empty p shells aren't projected on, so their neighbours' counts and shares take in part of that weight.", "The empty d shell of Sr is projected on for the shares, and not for the counts.", "The d shell of Sr is wide enough to take in part of the neighbours' states, so its weight in the filled states can be too high.", "The remaining notes are on the crystal's structure and ground state.", "In our tests on thirteen oxides of pentavalent V, the gap in r²SCAN was from 13% narrower than the measured one to 30% wider, and more often wider."], "caution": "The crystal's structure or ground state is in some doubt; see the notes after the results.", "structure": {"cell": {"a": 8.369, "b": 5.515, "c": 7.156, "beta": 92.83}, "sites": [["Sr", "2a", 0, 0, 0], ["Ge", "2c", 0, 0, 0.5], ["V", "4i", 0.3696, 0, 0.7102], ["O", "4i", 0.2214, 0, 0.5422], ["O", "4i", 0.3025, 0, 0.9228], ["O", "8j", 0.0162, 0.2351, 0.3101]], "relaxed_in": "r²SCAN", "starting_structure": "a calculated one, made by putting other elements into a structure from the Materials Project or the Crystallography Open Database and relaxing it with the learned potential PET-OMat"}, "values": {"filled_shells": {"Ge 4s": {"electrons_per_atom": 0.5, "centre_eV": -7.48, "lower_mark_eV": -7.5, "upper_mark_eV": -6.8}, "Ge 4p": {"electrons_per_atom": 0.9, "centre_eV": -4.82, "lower_mark_eV": -5.1, "upper_mark_eV": -3.3}, "V 3d": {"electrons_per_atom": 2.9, "centre_eV": -3.05, "lower_mark_eV": -4.9, "upper_mark_eV": -1.7}, "O 2p": {"electrons_per_atom": 4.9, "centre_eV": -2.15, "lower_mark_eV": -4.6, "upper_mark_eV": -0.6}}, "shares_within_0.3_eV_of_the_valence_band_top_percent": {"O 2p": 97, "V 3d": 1, "the rest": 1}, "shares_within_0.3_eV_of_the_conduction_band_bottom_percent": {"V 3d": 66, "O 2p": 21, "Ge 4s": 6, "Ge 4p": 1, "Sr 4d": 1, "the rest": 5}, "shares_of_the_highest_filled_state_percent": {"O 2p": 99, "the rest": 1}, "shares_of_the_lowest_empty_state_percent": {"V 3d": 66, "O 2p": 19, "Ge 4s": 8, "Ge 4p": 1, "the rest": 5}}, "ground_state": {"method": "r²SCAN", "program": "our DFT code", "energy_above_hull_meV_per_atom": 5, "magnetic_order": "none"}, "notes_on_the_results": {"notes": ["The remaining notes are on the crystal's structure and ground state.", "The crystal lies 5 meV per atom above another structure of this formula, one built by analogy with a form of SrGeP₂O₈, in space group C2/c."]}, "run_times": {"this_property": ["Our DFT code, r²SCAN single point with density of states, 2 runs (12 atoms, 144 k-points, 1,152-point k-mesh for the density of states): 21 to 23 s each on 16 vCPUs (AMD EPYC).", "Of these, the runs added for the analysis of the shells (methods run: r²SCAN) used 5.6 vCPU-minutes.", "Of these, the runs added for the analysis of the band edges (methods run: r²SCAN) used 6.1 vCPU-minutes.", "A calculation may also rest on runs that weren't added for it."]}}